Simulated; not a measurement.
{"formula": "CsTl2SrCl5", "space_group": "Immm", "property": "band gap", "method": {"name": "HSE06, without phonons or spin–orbit coupling, but for the values that name the coupling", "program": "dft", "known_error": "In our tests on ten halides of Tl or Pb, HSE06 without spin–orbit coupling missed the measured gap by 0.3 eV on average, either way."}, "notes": ["The change that spin–orbit coupling makes to the gap is from HSE06 made self-consistent with it.", "In our tests on five halides of Tl or Pb, HSE06's gap with the coupling was 0.4 to 1.0 eV narrower than the measured one.", "Coordinates of k are in the reciprocal axes of the conventional cell."], "values": {"band_gap_eV": 5.09, "gap_type": "direct", "valence_top_at": "zone-boundary point k = (0, 0, 1)", "conduction_bottom_at": "zone-boundary point k = (0, 0, 1)", "least_direct_gap_eV": 5.09, "band_gap_with_spin_orbit_eV": 4.71, "least_direct_gap_with_spin_orbit_eV": 4.71}, "structure": {"cell": {"a": 5.452, "b": 7.606, "c": 15.412}, "sites": [["Cs", "2a", 0, 0, 0], ["Tl", "4j", 0.5, 0, 0.2887], ["Sr", "2c", 0.5, 0.5, 0], ["Cl", "2d", 0.5, 0, 0.5], ["Cl", "8l", 0, 0.2549, 0.365]], "relaxed_in": "r²SCAN+rVV10", "starting_structure": "a calculated one from the Alexandria database"}, "ground_state": {"method": "r²SCAN+rVV10", "program": "dft", "energy_above_hull_meV_per_atom": 86, "band_gap_eV": 4.48, "band_gap_with_spin_orbit_eV": 4.08, "magnetic_order": "none"}, "run_times": {"this_property": ["HSE06 single point with band energies (9 atoms, 16 k-points, bands at 5 k-points): 12 s on 16 vCPUs (Intel Xeon).", "HSE06 single point (9 atoms, 16 k-points): 10 s on 16 vCPUs (Intel Xeon).", "HSE06+SOC single point (9 atoms, 16 k-points): 48 s on 16 vCPUs (Intel Xeon).", "Together these used 19 vCPU-minutes."]}}